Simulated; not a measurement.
{"formula": "C13H14Br2", "space_group": "P-1", "property": "relaxed structure and formation energy", "method": {"name": "r²SCAN+rVV10", "program": "dft", "known_error": "On molecular and organic crystals with hydrogen in our tests, none with a Hubbard U, it put 14 formation energies 0.1 eV per atom below their measured enthalpies, and made volumes 5% too small, on average. Its competing phases and elements may have used any of our builds. Put on one zero, their energies agreed within 0.13 meV per atom in nine of ten, but about one magnetic run in fifty ended in another state."}, "notes": ["The hull is built from a list of measured and predicted phases of these elements, in the same method. Most of those were relaxed by a learned potential and then loosely by DFT, which in a few left the potential's cell as it was.", "The formation energy leaves out zero-point energy, which matters with so much hydrogen.", "The cohesive energy is relative to free atoms, and not to free molecules.", "An organic compound can lie far above the hull and still keep, since its bonds change only over high barriers.", "The groups are judged by their atoms' distances, and leave out bonds to metals.", "A label such as C1 counts that element's sites, in the structure's order.", "The formation energy is relative to graphite, H₂ molecules and solid Br₂.", "Our list of phases has no other structure of this formula, so none was compared.", "In a crystal of molecules, the gap in r²SCAN+rVV10 was typically 35 to 45% narrower than by G₀W₀ in our tests."], "structure": {"cell": {"a": 7.323, "b": 9.306, "c": 9.867, "alpha": 111.29, "beta": 96.14, "gamma": 100.04}, "sites": [["C", "2i", 0.0313, 0.2507, 0.0564], ["C", "2i", 0.0633, 0.6518, 0.8309], ["C", "2i", 0.1345, 0.4153, 0.1681], ["C", "2i", 0.1862, 0.6819, 0.7306], ["C", "2i", 0.1863, 0.6594, 0.5723], ["C", "2i", 0.2446, 0.6042, 0.8288], ["C", "2i", 0.259, 0.985, 0.7341], ["C", "2i", 0.2689, 0.8165, 0.6971], ["C", "2i", 0.3095, 0.4583, 0.8142], ["C", "2i", 0.3725, 0.0311, 0.2919], ["C", "2i", 0.3832, 0.0104, 0.1347], ["C", "2i", 0.4104, 0.6171, 0.9361], ["C", "2i", 0.4437, 0.9385, 0.7489], ["H", "2i", -0.0092, 0.2355, 0.9421], ["H", "2i", 0.0692, 0.1495, 0.0722], ["H", "2i", 0.0551, 0.6473, 0.5022], ["H", "2i", 0.1598, 0.5087, 0.1267], ["H", "2i", 0.2449, 0.4233, 0.2547], ["H", "2i", 0.2251, 0.372, 0.8461], ["H", "2i", 0.2129, 0.0476, 0.836], ["H", "2i", 0.2241, 0.0211, 0.6434], ["H", "2i", 0.2829, 0.5923, 0.5166], ["H", "2i", 0.3413, 0.0988, 0.0987], ["H", "2i", 0.3483, 0.8904, 0.0519], ["H", "2i", 0.3939, 0.6357, 0.0486], ["H", "2i", 0.3826, 0.4084, 0.7244], ["H", "2i", 0.4503, 0.3303, 0.0744], ["Br", "2i", 0.2786, 0.2092, 0.4114], ["Br", "2i", 0.2917, 0.8465, 0.3357]], "relaxed_in": "r²SCAN+rVV10", "before_relaxation": {"source": "a measured one from the Crystallography Open Database", "space_group": "P-1", "cell": {"a": 7.433, "b": 9.508, "c": 10.12, "alpha": 111.69, "beta": 93.81, "gamma": 100.23}, "sites": [["C", "2i", 0.029, 0.2592, 0.0587], ["C", "2i", 0.0714, 0.6518, 0.8306], ["C", "2i", 0.1256, 0.4156, 0.1734], ["C", "2i", 0.1995, 0.6838, 0.7344], ["C", "2i", 0.2025, 0.6628, 0.5801], ["C", "2i", 0.2523, 0.6038, 0.8274], ["C", "2i", 0.271, 0.9826, 0.74], ["C", "2i", 0.2816, 0.8171, 0.7022], ["C", "2i", 0.3177, 0.4608, 0.811], ["C", "2i", 0.3682, 0.0331, 0.2953], ["C", "2i", 0.3768, 0.0135, 0.1408], ["C", "2i", 0.4091, 0.6149, 0.9327], ["C", "2i", 0.4516, 0.9369, 0.7498], ["H", "2i", 0.008, 0.253, 0.96], ["H", "2i", 0.048, 0.172, 0.054], ["H", "2i", 0.097, 0.651, 0.517], ["H", "2i", 0.143, 0.494, 0.152], ["H", "2i", 0.207, 0.425, 0.257], ["H", "2i", 0.224, 0.386, 0.84], ["H", "2i", 0.228, 0.042, 0.84], ["H", "2i", 0.24, 0.006, 0.669], ["H", "2i", 0.273, 0.602, 0.528], ["H", "2i", 0.341, 0.079, 0.104], ["H", "2i", 0.344, 0.912, 0.067], ["H", "2i", 0.392, 0.631, 0.031], ["H", "2i", 0.394, 0.426, 0.711], ["H", "2i", 0.459, 0.338, 0.086], ["Br", "2i", 0.2735, 0.2043, 0.4161], ["Br", "2i", 0.2935, 0.8509, 0.337]]}}, "values": {"formation_energy_eV_per_atom": 0.183, "energy_above_hull_meV_per_atom": 352, "cohesive_energy_eV_per_atom": 4.5, "band_gap_eV": 4.19, "gap_is_direct": true, "least_direct_gap_eV": 4.19, "density_g_per_cm3": 1.81, "volume_Å3_per_atom": 10.45, "magnetic_order": "none", "covalent_groups_of_non_metals_per_formula_unit": {"C13H14Br2": 1}, "dimensions_of_bonding": 0, "is_polar": false, "nearest_neighbours_Å": {"C–H": 1.08, "C–C": 1.46, "C–Br": 1.93}, "neighbours": {"C1, C3, C5, C7, C9, C11 and C12": "2 H at 1.08 to 1.09 Å (114 to 116° apart) and 2 C at 1.48 to 1.52 Å (C–C–C 58 to 59°)", "C2, C4, C6, C8 and C13": "4 C at 1.46 to 1.50 Å", "C10": "2 C at 1.46 and 1.50 Å (61° apart) and 2 Br at 1.93 and 1.94 Å", "H1, H2, H3, H4, H5, H6, H7, H8, H9, H10, H11, H12, H13 and H14": "1 C at 1.08 to 1.09 Å", "Br1 and Br2": "1 C at 1.93 to 1.94 Å"}, "lowest_mixture_of_other_formulas": [{"formula": "CH4", "space_group": "I-43m", "share_of_atoms": 0.517, "formation_energy_eV_per_atom": -0.258, "structure_is_from": "the Materials Project"}, {"formula": "C", "share_of_atoms": 0.345}, {"formula": "HBr", "space_group": "Cmc2_1", "share_of_atoms": 0.138, "formation_energy_eV_per_atom": -0.264, "structure_is_from": "the Materials Project"}], "energy_above_that_mixture_meV_per_atom": 352}, "measured": ["Measured at an unlisted temperature: a = 7.433 Å, b = 9.508 Å, c = 10.120 Å, α = 111.69°, β = 93.81° and γ = 100.23° (Lukin et al., Acta Crystallographica B, 1993; COD 2100994). The relaxed volume is 6.3% smaller. In the measured cell, the relaxed fractional coordinates put every atom but H within 0.14 Å of its measured place, and every H within 0.38 Å. A measured place of H is often rough, above all where it was found with X-rays, which hardly see H and put it too near the atom that it is bonded to."], "notes_on_the_results": {"notes": ["DFT reaches this structure both by itself and after a learned potential has taken the relaxation's first steps. No distortion of lower symmetry was looked for, except any that an order of spins or orbitals brings, so the crystal may be unstable against one.", "Its volume ends 6% smaller than in the measured structure from which it began. The calculation leaves out thermal and zero-point expansion.", "The strongest bonds, judged by their lengths, form separate C₁₃H₁₄Br₂ groups, and the shortest contact between those is H–H at 2.14 Å. Between atoms other than H it is C–C at 3.27 Å.", "No moments survive from a start with parallel spins.", "The band gap is direct, at a point near k = (−0.46, 0.32, 0.34). The valence bands are as high at the zone-boundary point k = (0.5, −0.5, 0.5), to within 0.01 eV. Here k is in the reciprocal axes of the conventional cell."]}, "run_times": {"relaxation_and_ground_state": ["The learned potential PET-MAD, first guess at the structure, which DFT may not use (58 atoms): 29 s on 4 vCPUs (AMD EPYC).", "r²SCAN+rVV10 single point, 2 runs (58 atoms, 18 k-points, spin-polarised): 10 to 11 s each on 16 vCPUs (AMD EPYC).", "r²SCAN+rVV10 relaxation, 3 runs (58 atoms): from 15 s (80 k-points, 2 steps) to 37 s (18 k-points, 12 steps) on 16 vCPUs, summing to 69 s.", "r²SCAN+rVV10 single point with band energies, 3 runs (58 atoms, 24 k-points): from 10 s (bands at 15 k-points) to 30 s (bands at 38 k-points) on 16 vCPUs, summing to 60 s.", "Together these used 42 vCPU-minutes."]}}